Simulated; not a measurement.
{"formula": "Ti6TaIn5", "space_group": "Cmmm", "property": "electric field gradients and quadrupole couplings", "method": {"name": "r²SCAN", "program": "dft", "known_error": "In our tests on 74 crystals, none a known magnet or with a U, 83 quadrupole couplings lay typically 10% from the measured ones, but small ones can be far off, and in four salts with nearly degenerate d orbitals Fe's Mössbauer splittings were mostly 1.6 to 3 times too large."}, "notes": ["The gradients are for atoms at rest. Vzz is the tensor's principal value of largest size. A coupling is the size of eQVzz/h, for the isotope's tabulated quadrupole moment Q (Stone, IAEA, INDC(NDS)-0833, 2021). A site's number counts its element's sites in the structure's order.", "Spin–orbit coupling is left out, which can move the gradients at and beside Ta and In. In our tests it moved some heavy elements' by next to nothing, and Bi's in Bi₂Se₃ by over half.", "The gradients are those of the magnetic state, whose order, uneven filling of the orbitals or slight distortion can give a site a gradient or an asymmetry that the structure's symmetry forbids. Where it makes a site's atoms differ, the largest is given. An NQR line leaves out the hyperfine field of that order, which would split it.", "The remaining notes are on the crystal's structure and ground state.", "r²SCAN can give a metal moments that are too large, or that the real one lacks, and can choose the wrong order."], "caution": "Some of these results are doubtful; see the notes after them.", "values": {"sites": {"Ti1": {"Vzz_1e21_V_per_m2": -3.1, "asymmetry": 0.03, "isotope": "49Ti", "quadrupole_coupling_size_MHz": 18.5, "highest_NQR_line_MHz": 3.97}, "Ti2": {"Vzz_1e21_V_per_m2": -2.62, "asymmetry": 0.67, "isotope": "49Ti", "quadrupole_coupling_size_MHz": 15.7, "highest_NQR_line_MHz": 3.2}, "Ta": {"Vzz_1e21_V_per_m2": 24.4, "asymmetry": 0.98, "isotope": "181Ta", "quadrupole_coupling_size_MHz": 1867, "highest_NQR_line_MHz": 359}, "In1": {"Vzz_1e21_V_per_m2": -11.9, "asymmetry": 0.27, "Vzz_axis": "along c", "isotope": "115In", "quadrupole_coupling_size_MHz": 222, "highest_NQR_line_MHz": 36.8}, "In2": {"Vzz_1e21_V_per_m2": -5.25, "asymmetry": 0.68, "Vzz_axis": "along c", "isotope": "115In", "quadrupole_coupling_size_MHz": 98.1, "highest_NQR_line_MHz": 15.7}, "In3": {"Vzz_1e21_V_per_m2": -11.9, "asymmetry": 0.16, "Vzz_axis": "along c", "isotope": "115In", "quadrupole_coupling_size_MHz": 222, "highest_NQR_line_MHz": 37.0}}}, "structure": {"cell": {"a": 4.181, "b": 12.946, "c": 8.429}, "sites": [["Ti", "4k", 0, 0, 0.2387], ["Ti", "8n", 0, 0.3373, 0.2414], ["Ta", "2b", 0.5, 0, 0], ["In", "2c", 0.5, 0, 0.5], ["In", "4i", 0, 0.1625, 0], ["In", "4j", 0, 0.1674, 0.5]], "relaxed_in": "r²SCAN", "starting_structure": "a calculated one from the Alexandria database"}, "ground_state": {"method": "r²SCAN", "program": "dft", "energy_above_hull_meV_per_atom": 41, "magnetic_order": "antiferromagnetic", "kind_of_order_is_decided_in_this_method": false}, "notes_on_the_results": {"notes": ["By Löwdin's projections, In1's p orbital along the axis of Vzz holds 1.03 electrons, and the two across it 0.76 each on average; In2's p orbital along the axis of Vzz holds 0.99 electrons, and the two across it 0.85 each on average; In3's p orbital along the axis of Vzz holds 1.04 electrons, and the two across it 0.77 each on average. These counts move charge from anions to cations, so they compare only between sites with like neighbours, and to about 0.03 electron. In our tests such counts followed large changes of a gradient, but not always those of about 10%.", "At Ti1, Ti2 and Ta, a coarser mesh of k-points may change the gradient by up to a quarter, or by 0.04 × 10²¹ V/m² where it is small.", "Where the asymmetry is near 1, Vzz's sign and axis say little.", "The remaining notes are on the crystal's structure and ground state.", "The magnetic order is undecided, since the lowest states are too close to rank with confidence."]}, "run_times": {"this_property": ["r²SCAN single point with electric field gradients, 2 runs (24 atoms, spin-polarised): 92 s (192 k-points) and 2.3 min (450 k-points) on 16 vCPUs (AMD EPYC).", "r²SCAN single point (24 atoms, 192 k-points, spin-polarised): 3.3 min on 16 vCPUs (Intel Xeon).", "Together these used 1.9 vCPU-hours."]}}